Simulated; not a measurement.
{"formula": "Ca2FePtO6", "space_group": "C2/m", "property": "magnetic ground state among collinear orders", "method": {"name": "r²SCAN+U (U = 2.5 eV on Fe)", "program": "dft", "known_error": "On oxides and halides with a U in our tests, it told rightly whether a magnet has a net moment or is an antiferromagnet in 158 of 184, missed measured ordered moments by 0.3 μB on average, and gave an order to 10 of 11 that really have none. Its competing phases and elements may have used any of our builds. Put on one zero, their energies agreed within 0.13 meV per atom in nine of ten, but about one magnetic run in fifty ended in another state."}, "notes": ["The moments are spins alone, and a site's is that within a sphere whose radius is about 0.4 of its atom's shortest bond.", "A label such as O2 counts that element's sites, in the structure's order.", "The values with spin–orbit coupling rest on a further run, with no atom moved and the spins started along c. All the others leave it out."], "caution": "Some of these results are doubtful; see the notes after them.", "values": {"magnetic_order": "antiferromagnetic", "kind_of_order_is_decided_in_this_method": true, "net_moment_μB_per_formula_unit": 0.0, "site_moments_μB": {"Fe": [3.89, -3.89], "Pt": [0.17, -0.17], "O2": [0.1, -0.1, 0.02, -0.02], "O1": [0.14, -0.14, 0.02, -0.02]}, "with_spin_orbit": {"sizes_of_spin_moments_μB": {"Fe": 3.9, "Pt": 0.03}}, "without_it_on_the_same_k_points": {"sizes_of_spin_moments_μB": {"Fe": 3.89, "Pt": 0.17}}, "list_of_orders": [{"order": "spins opposed in 1/3 of the Fe–Fe pairs at 5.40 Å (0.1 μB on Pt)", "energy_meV_per_magnetic_atom": -17.0}, {"order": "spins opposed in all of the Fe–Fe pairs at 5.40 Å (no moment on Pt)", "energy_meV_per_magnetic_atom": -15.0}, {"order": "parallel spins (0.4 μB on Pt)", "energy_meV_per_magnetic_atom": 0}]}, "structure": {"cell": {"a": 9.426, "b": 5.439, "c": 5.498, "beta": 125.54}, "sites": [["Ca", "4i", 0.2496, 0, 0.7335], ["Fe", "2a", 0, 0, 0], ["Pt", "2d", 0, 0.5, 0.5], ["O", "4i", 0.2511, 0, 0.1535], ["O", "8j", 0.0549, 0.2495, 0.3053]], "relaxed_in": "r²SCAN+U (U = 2.5 eV on Fe)", "starting_structure": "a calculated one from the Alexandria database"}, "ground_state": {"method": "r²SCAN+U", "program": "dft", "energy_above_hull_meV_per_atom": 46}, "notes_on_the_results": {"notes": ["By their coarse meshes of k-points, the list's energies can be several meV off.", "The crystal's relaxation began in space group R-3 with 10 atoms in the primitive cell, and didn't keep that symmetry.", "Another structure of this formula, one from Alexandria in space group P2_1/c, lies 25 meV per atom below the crystal.", "Spins are opposed in half of the Fe–Pt pairs at 3.83 Å and in half at 3.87 Å. The pairs that O bridges at over 140° are Fe–O–Pt at 3.83 Å (149°) and 3.87 Å (155 to 156°), half opposed.", "This is the lowest state found from 11 collinear starts. The list's distances and energies, per Fe or Pt atom, are from rougher runs with fewer k-points, on the structure to which parallel spins first relaxed. The order that ends lowest has half of Fe–Pt at 3.86 Å and 1/3 of Fe–Fe at 5.40 Å opposed. With the two compared states relaxed and with the full k-points, this state lies 17.2 meV per Fe or Pt atom below parallel spins. The list leaves out further states, from +3.7 up.", "Parallel spins gain 12.2 meV per Fe or Pt atom on leaving the crystal's symmetry, under which the electrons share a degenerate level's orbitals equally. That comes from filling some of those orbitals rather than others, together with the distortion, and mostly from the filling if the atoms hardly move. The comparison of the orders allows for it.", "The electrons with a U may settle in several states, and this is the lowest that a search found in this cell.", "The crystal comes out as a metal with its U, which suits insulators: a U favours moments, and an order of charges or orbitals that would open a gap can be missed."]}}